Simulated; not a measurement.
{"formula": "Hf2MoGa", "space_group": "P4/mmm", "property": "electric field gradients and quadrupole couplings", "method": {"name": "r²SCAN", "program": "dft", "known_error": "In our tests on 74 crystals, 83 quadrupole couplings of various elements lay typically 10% from the measured ones, and within 25% four times in five, though small ones can be far off."}, "notes": ["The gradients are for atoms at rest. Vzz is the tensor's principal value of largest size. A coupling is the size of eQVzz/h, for the isotope's tabulated quadrupole moment Q (Stone, IAEA, INDC(NDS)-0833, 2021).", "Spin–orbit coupling is left out, which can move the gradients at and beside Hf. In our tests it moved some heavy elements' by next to nothing, and Bi's in Bi₂Se₃ by over half."], "caution": "Some of these results are doubtful; see the notes after them.", "values": {"sites": {"Hf": {"Vzz_1e21_V_per_m2": -13.9, "asymmetry": 0.93, "isotope": "177Hf", "quadrupole_coupling_size_MHz": 1135, "highest_NQR_line_MHz": 220}, "Mo": {"Vzz_1e21_V_per_m2": -5.12, "asymmetry": 0.0, "isotope": "95Mo", "quadrupole_coupling_size_MHz": 2.72, "highest_NQR_line_MHz": 0.817}, "Ga": {"Vzz_1e21_V_per_m2": 0.44, "asymmetry": 0.0, "Vzz_axis": "along c", "isotope": "69Ga", "quadrupole_coupling_size_MHz": 1.81, "highest_NQR_line_MHz": 0.904}}}, "structure": {"cell": {"a": 4.54, "c": 3.509}, "sites": [["Hf", "2e", 0, 0.5, 0.5], ["Mo", "1a", 0, 0, 0], ["Ga", "1c", 0.5, 0.5, 0]], "relaxed_in": "r²SCAN", "starting_structure": "a calculated one from the Alexandria database"}, "ground_state": {"method": "r²SCAN", "program": "dft", "energy_above_hull_meV_per_atom": 52, "magnetic_order": "none"}, "notes_on_the_results": {"notes": ["By Löwdin's projections, Ga's p orbital along the axis of Vzz holds 0.82 electrons, and the two across it 0.91 each on average. These counts move charge from anions to cations, so they compare only between sites with like neighbours, and to about 0.03 electron. In our tests an imbalance of under 0.2 electron followed the gradient poorly.", "At Hf and Mo, a coarser mesh of k-points may change the gradient by up to a quarter, or by 0.04 × 10²¹ V/m² where it is small.", "Where the asymmetry is near 1, Vzz's sign and axis say little."]}, "run_times": {"this_property": ["r²SCAN single point with electric field gradients (4 atoms, 13,608 k-points): 22 s on 16 vCPUs (AMD EPYC).", "r²SCAN single point with electric field gradients (4 atoms, 5,400 k-points): 40 s on 4 vCPUs (AMD EPYC).", "r²SCAN single point (4 atoms, 2,880 k-points): 22 s on 4 vCPUs (AMD EPYC).", "Together these used 10 vCPU-minutes."]}}